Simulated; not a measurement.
{"reaction": "[Mo(OH)₄(H₂O)₂] + C₆H₆O₂ ⇌ [Mo(C₆H₄O₂)(OH)₂(H₂O)₂] + 2 H₂O", "what": "Exchange of hydroxide, oxide or water for C₆H₆O₂, to give Mo(IV) with 1 × catecholate, at a net charge of 0", "ligand": {"name": "catecholate", "as_a_neutral_molecule": "C₆H₆O₂", "SMILES_without_its_movable_protons,_and_with_its_donors_numbered": "[O-:1]c1ccccc1[O-:2]"}, "about": "An equilibrium in water at 25 °C and infinite dilution, of the sort that decides what wet etches, cleans and polishes dissolve and keep in solution. A complex here has one central atom, and is given in its lowest form found, with whatever number of bound waters that has. Ions and ligands are crossed to fill series, so many of these species would really precipitate, polymerise or react further, or form too slowly to be seen, and none of that is considered.", "series": ["Exchange of hydroxide, oxide or water for C₆H₆O₂, to give M(IV) with 1 × catecholate, at a net charge of 0", "Exchange of hydroxide, oxide or water for L, with a charge of 0, to give Mo(IV) with 1 × L, at a net charge of 0", "Exchange of hydroxide, oxide or water for C₆H₆O₂, to give Mo(IV) with n × catecholate, at a net charge of 0", "Exchange of hydroxide, oxide or water for C₆H₆O₂, to give Mo(IV) with 1 × catecholate, at a net charge of q"], "method": {"solvent": "There are two models of the water, both inside a continuum. The fuller one gives each solute 12 explicit outer waters, beyond any that are bound to its centre. The other has no outer waters. The continuum has no hydrogen bonds, and hydrates small or highly charged ions too weakly, so without outer waters a reaction that neutralises charge is often too favourable by many powers of ten.", "structures": "The learned potential OrbMol-v2, with a cheap continuum and corrections from DFT, searched the number of bound waters, the donors, the protons' places, the shape and the conformation. The lowest forms were then relaxed in B3LYP-D4 by PySCF, in C-PCM water with SMD's radii, with def2-SVP on H to F, def2-TZVP on heavier atoms (less the main groups' f functions), and diffuse functions on N, chalcogens and halogens. They were ranked by their free energy in ωB97M-V, the main method, less 8 kJ/mol for each bound water, which is our estimate of its gain from outer waters. The lowest was given outer waters, as were any close second and any likely form with one or two more bound waters, which may last only among outer ones. The lowest of those was then taken, by that method and the potential's vibrations, or by DFT's own where those were in doubt. It's used in every method. The model with no outer waters uses the form from which that cluster was begun, which needn't be its own lowest. Except under its clusters, a species is described below as it is with no outer waters.", "outer_waters": "The learned potential searched about 250 arrangements of the outer waters on that form, and B3LYP-D4 relaxed the whole of the likeliest cluster in which the solute keeps its protons and ligands. Its vibrations are from one-sided differences of DFT's forces, less the potential's estimate of their anharmonic error. A solute X has the chemical potential of X(H₂O)₁₂, less that of (H₂O)₁₂ at a twelfth of the liquid's concentration. One minimum so stands for the liquid's many arrangements. Bound waters may come off as it relaxes, which leaves more than 12 outer ones, and those further ones are subtracted at water's own chemical potential. The solute's conformation isn't searched again among the waters, so it may keep an inner hydrogen bond that they would really open. A free ligand, or an ion with only water's ligands, usually has the mean of two or three independent searches. Any CCSD(T) value with outer waters is ωB97M-V's, plus what CCSD(T) changes in the reaction without them, in which each proton is for this counted as H₃O⁺ less H₂O. There is none if a species has another form among the waters.", "free_energies": "All methods share the terms for nuclear motion: a rigid rotor with B3LYP-D4's unscaled harmonic vibrations, from differences of its forces, with Grimme's free-rotor entropy for modes under about 100 cm⁻¹. Small imaginary wavenumbers, which waters' nearly free turns often give, count as real. The terms include the spin's multiplicity and the symmetry number, which for a complex and its clusters is that of its donors on the nearest ideal polyhedron, halved if it's chiral and its ligand isn't. A linear complex has the whole molecule's, if that is larger. Other forms, conformers and orbital degeneracy aren't counted. Solutes are at 1 mol/L, and water is the pure liquid.", "stand_ins": "So it searched again, with a closed-shell element standing in for the centre, for the outer waters of [Mo(OH)₄(H₂O)₂], and for the outer waters of [Mo(C₆H₄O₂)(OH)₂(H₂O)₂]. DFT relaxed both results with the real element, and the second was taken if it was clearly lower or a new form.", "energies": "Final energies are single points by PySCF, in the def2-TZVPD basis with density fitting, in SMD's continuum of water at 25 °C, with SMD18's radii for Br and I and at least 2 Å for each metal. Elements past Kr have def2's scalar-relativistic core potentials, and there is no other relativity, no spin–orbit coupling and no counterpoise correction. The second continuum is C-PCM, with 1.2 times the van der Waals radii (1.32 Å for H, and at least 2.4 Å for metals) and no surface tensions. The values in a vacuum are on the same structures. There most ions with two or more negative charges don't bind their last electrons, which only the basis holds in. Open shells are unrestricted. Several fillings of the centre's open shell were tried where its levels lie close.", "water": "With outer waters, a water molecule's chemical potential is the step from (H₂O)₁₂ to (H₂O)₁₃, by the means of about 16 searches of each. Without them, it's that of one molecule in the continuum, at 55.34 mol/L.", "properties": "Charges, spins and Wiberg's bond orders are of ωB97M-V's orbitals in SMD, in intrinsic atomic orbitals that are built on the free atoms' Hartree–Fock orbitals. The frontier levels are that calculation's too, where the lowest empty one is often a diffuse state, and the dipole is about the centre of mass.", "tests": "Of 464 species that were searched again with twice the starts, 13 came out over 14 kJ/mol lower with outer waters, which is 2.5 powers of ten in a constant, and 13 as much higher. The largest fall was 25 kJ/mol. Of 925 searches of outer waters on ions that had several, 1 ended over 25 kJ/mol above their middle one, or the lower of two. Such a stray is left out, but wouldn't be noticed in a complex with a ligand, which nearly always has only one. In 189 reactions with no outer waters, ωB97M-V/def2-QZVPPD was 2.9 kJ/mol from the main method on average (4.2% of their free energies' mean size). In 189 reactions with no outer waters, ωB97M-V by Psi4 was 0.9 kJ/mol from the main method on average (1.3% of their free energies' mean size).", "runs": "The runs below include those on rival forms, whose warnings needn't apply to the forms that are used."}, "results": [{"model": "with 12 outer waters", "equation": "[Mo(OH)₄(H₂O)₂] + C₆H₆O₂ ⇌ [Mo(C₆H₄O₂)(OH)₂(H₂O)₂] + 2 H₂O", "known_error": "We found too few measured constants of this sort to check it. As a rough guide, this is the check of our binding constants. Against 553 binding constants that were measured, or follow from measured constants, ωB97M-V's values with 12 outer waters were 2.5 powers of ten off on average (50% of their mean size), with a mean error of +1.8.", "scatter": "Independent searches of one solute's outer waters scatter by about 6 kJ/mol, which here is a standard deviation of about 1.4 in the value.", "log₁₀ K of exchange": {"ωB97M-V": 6.8, "PBE0-D3(BJ)": 9.3, "r²SCAN-D4": 7.6}, "agreement": "The 3 methods agree in sign, and span 2.5, or 37% of ωB97M-V's value. They share the structures and the model of the water, whose errors aren't in that spread."}, {"model": "with no outer waters", "equation": "[Mo(OH)₄(H₂O)₂] + C₆H₆O₂ ⇌ [Mo(C₆H₄O₂)(OH)₂(H₂O)₂] + 2 H₂O", "known_error": "We found too few measured constants of this sort to check it. As a rough guide, this is the check of our binding constants. Against 553 binding constants that were measured, or follow from measured constants, ωB97M-V's values with no outer waters were 9.3 powers of ten off on average (185% of their mean size), with a mean error of +9.3.", "log₁₀ K of exchange": {"ωB97M-V": 7.9, "PBE0-D3(BJ)": 8.9, "r²SCAN-D4": 8.9, "LC-ωPBE-D3(BJ)": 8.6}, "agreement": "The 4 methods agree in sign, and span 1.0, or 13% of ωB97M-V's value. They share the structures and the model of the water, whose errors aren't in that spread.", "in_another_continuum": {"ωB97M-V in C-PCM": 8.0}}], "free_energy's_parts_kJ_per_mol": {"ωB97M-V energy in a vacuum": -30.6, "ωB97M-V SMD solvation": -4.0, "B3LYP-D4 nuclear motion, with spin and symmetry": -10.5, "total with no outer waters": -45.2, "ωB97M-V change to the model with outer waters": 6.3, "total with 12 outer waters": -38.9}, "second_search": {"about": "The species were searched again, with twice the starts and other random numbers, and their outer waters once more. The record's other values are the first search's.", "equation": "[Mo(OH)₄(H₂O)₂] + C₆H₆O₂ ⇌ [Mo(C₆H₄O₂)(OH)₂(H₂O)₂] + 2 H₂O", "ωB97M-V's log₁₀ K of exchange": {"with 12 outer waters": 8.3, "with no outer waters": 7.2}, "ωB97M-V_free_energy_above_the_first_search's_form_with_no_outer_waters_kJ_per_mol": {"[Mo(OH)₄(H₂O)₂]": -4.6, "C₆H₆O₂": -0.1, "[Mo(C₆H₄O₂)(OH)₂(H₂O)₂]": -0.8}}, "species": [{"species": "[Mo(OH)₄(H₂O)₂]", "spin": "triplet", "spins_tried": ["triplet", "singlet"], "ωB97M-V_⟨S²⟩": 2.008, "coordination_number": 6, "shape": "distorted octahedral", "opposite_each_other": ["H₂O and OH", "H₂O and OH", "OH and OH"], "bonds_to_the_centre": [{"donor": "OH", "B3LYP-D4_lengths_Å": [1.922, 1.964, 1.965, 2.004], "ωB97M-V_bond_orders": [0.83, 0.73, 0.72, 0.67]}, {"donor": "H₂O", "B3LYP-D4_lengths_Å": [2.243, 2.336], "ωB97M-V_bond_orders": [0.25, 0.21]}], "ωB97M-V_charges_e": {"Mo": 1.69, "OH, on average": -0.5, "H₂O, on average": 0.15}, "ωB97M-V_spin_on_the_centre": 1.86, "most_positive_proton": {"on": "O", "ωB97M-V_charge_e": 0.439, "B3LYP-D4_bond_length_Å": 0.972}, "ωB97M-V_levels_eV": {"highest filled": -8.142, "lowest empty": 0.595}, "ωB97M-V_dipole_D": 12.81, "ωB97M-V_SMD_solvation_energy_kJ_per_mol": -195.0, "B3LYP-D4_zero_point_energy_kJ_per_mol": 265.1, "symmetry_number": 2, "searched": {"relaxations by the learned potential": 660, "constitutions ranked by DFT": 36, "forms that DFT began to relax": 19}, "other_forms": [{"form": "[Mo(OH)₄(H₂O)]", "spin": "triplet", "shape": "trigonal bipyramidal", "donors": {"OH": 4, "H₂O": 1}, "free_energy_above_it_with_no_outer_waters_kJ_per_mol": {"ωB97M-V": -6.7, "PBE0-D3(BJ)": -12.8, "r²SCAN-D4": -6.5, "LC-ωPBE-D3(BJ)": -9.7}}, {"form": "[MoO(OH)₂(H₂O)₂]", "spin": "singlet", "shape": "square pyramidal", "donors": {"H₂O": 2, "OH": 2, "O": 1}, "free_energy_above_it_with_no_outer_waters_kJ_per_mol": {"ωB97M-V": 14.5, "PBE0-D3(BJ)": 26.6, "r²SCAN-D4": 43.4, "LC-ωPBE-D3(BJ)": 31.9}}], "forms_compared_with_outer_waters": {"about": "Each is from its own search, and as DFT left it. Their free energies are by ωB97M-V and the learned potential's vibrations, and are unsure by about 10 kJ/mol. ", "forms": [{"form": "[Mo(OH)₄(H₂O)₂]", "spin": "triplet", "shape": "octahedral", "donors": {"OH": 4, "H₂O": 2}, "free_energy_kJ_per_mol": 0}, {"form": "[Mo(OH)₄(H₂O)]", "spin": "triplet", "shape": "trigonal bipyramidal", "donors": {"OH": 4, "H₂O": 1}, "free_energy_kJ_per_mol": 23}]}, "its_clusters_with_outer_waters": [{"hydrogen_bonds_given_to_the_outer_waters": 7, "hydrogen_bonds_taken_from_them": 7, "ωB97M-V_charge_on_them_e": -0.03, "B3LYP-D4_bonds_to_the_centre_Å": {"OH": [1.901, 1.989, 1.991, 2.037], "H₂O": [2.216, 2.295]}, "ωB97M-V_chemical_potential_less_that_with_no_outer_waters_kJ_per_mol": -21.1}, {"hydrogen_bonds_given_to_the_outer_waters": 7, "hydrogen_bonds_taken_from_them": 6, "ωB97M-V_charge_on_them_e": 0.01, "B3LYP-D4_bonds_to_the_centre_Å": {"OH": [1.936, 1.955, 1.976, 2.065], "H₂O": [2.17, 2.289]}, "ωB97M-V_chemical_potential_less_that_with_no_outer_waters_kJ_per_mol": -24.9}]}, {"species": "C₆H₆O₂", "spin": "singlet", "the_ligands'_movable_protons_are_on": {"phenolic O": 2}, "most_positive_proton": {"on": "O", "ωB97M-V_charge_e": 0.426, "B3LYP-D4_bond_length_Å": 0.97}, "ωB97M-V_most_negative_donor's_charge_e": -0.57, "ωB97M-V_levels_eV": {"highest filled": -8.312, "lowest empty": 1.026}, "ωB97M-V_dipole_D": 3.54, "ωB97M-V_SMD_solvation_energy_kJ_per_mol": -33.1, "B3LYP-D4_zero_point_energy_kJ_per_mol": 284.4, "symmetry_number": 1, "searched": {"relaxations by the learned potential": 132, "constitutions ranked by DFT": 1, "forms that DFT began to relax": 2}, "its_clusters_with_outer_waters": [{"hydrogen_bonds_given_to_the_outer_waters": 2, "hydrogen_bonds_taken_from_them": 3, "ωB97M-V_charge_on_them_e": 0.05, "ωB97M-V_chemical_potential_less_that_with_no_outer_waters_kJ_per_mol": 5.6}, {"hydrogen_bonds_given_to_the_outer_waters": 2, "hydrogen_bonds_taken_from_them": 3, "ωB97M-V_charge_on_them_e": 0.03, "ωB97M-V_chemical_potential_less_that_with_no_outer_waters_kJ_per_mol": 10.7}, {"hydrogen_bonds_given_to_the_outer_waters": 2, "hydrogen_bonds_taken_from_them": 3, "ωB97M-V_charge_on_them_e": 0.04, "ωB97M-V_chemical_potential_less_that_with_no_outer_waters_kJ_per_mol": 4.7}]}, {"species": "[Mo(C₆H₄O₂)(OH)₂(H₂O)₂]", "spin": "triplet", "spins_tried": ["triplet", "singlet"], "ωB97M-V_⟨S²⟩": 2.01, "coordination_number": 6, "shape": "distorted octahedral", "opposite_each_other": ["H₂O and OH", "H₂O and phenolic O of C₆H₄O₂", "OH and phenolic O of C₆H₄O₂"], "bonds_to_the_centre": [{"donor": "phenolic O of C₆H₄O₂", "B3LYP-D4_lengths_Å": [1.993, 2.031], "ωB97M-V_bond_orders": [0.64, 0.6]}, {"donor": "OH", "B3LYP-D4_lengths_Å": [1.918, 1.951], "ωB97M-V_bond_orders": [0.85, 0.76]}, {"donor": "H₂O", "B3LYP-D4_lengths_Å": [2.21, 2.302], "ωB97M-V_bond_orders": [0.28, 0.23]}], "ωB97M-V_charges_e": {"Mo": 1.68, "C₆H₄O₂": -1.12, "H₂O, on average": 0.16, "OH, on average": -0.44}, "ωB97M-V_spin_on_the_centre": 1.87, "most_positive_proton": {"on": "O", "ωB97M-V_charge_e": 0.444, "B3LYP-D4_bond_length_Å": 0.973}, "ωB97M-V_levels_eV": {"highest filled": -7.582, "lowest empty": 0.239}, "ωB97M-V_dipole_D": 12.88, "ωB97M-V_SMD_solvation_energy_kJ_per_mol": -170.5, "B3LYP-D4_zero_point_energy_kJ_per_mol": 426.6, "symmetry_number": 0.5, "searched": {"relaxations by the learned potential": 352, "constitutions ranked by DFT": 47, "forms that DFT began to relax": 18}, "other_forms": [{"form": "[MoO(C₆H₄O₂)(H₂O)₃]", "spin": "singlet", "shape": "octahedral", "donors": {"phenolic O of C₆H₄O₂": 2, "H₂O": 3, "O": 1}, "free_energy_above_it_with_no_outer_waters_kJ_per_mol": {"ωB97M-V": 10.6, "PBE0-D3(BJ)": 31.2, "r²SCAN-D4": 45.3, "LC-ωPBE-D3(BJ)": 30.8}}, {"form": "[MoO(C₆H₄O₂)(H₂O)₂]", "spin": "singlet", "shape": "square pyramidal", "donors": {"phenolic O of C₆H₄O₂": 2, "H₂O": 2, "O": 1}, "free_energy_above_it_with_no_outer_waters_kJ_per_mol": {"ωB97M-V": 8.8, "PBE0-D3(BJ)": 24.0, "r²SCAN-D4": 43.3, "LC-ωPBE-D3(BJ)": 26.0}}], "B3LYP-D4_harmonic_wavenumbers_cm⁻¹": "43 82 96 101 110 123 147 164 182 192 208 248 276 288 303 327 342 358 390 398 446 465 512 562 571 577 593 615 638 647 657 743 759 762 768 817 871 872 950 992 1035 1106 1144 1210 1272 1283 1369 1479 1500 1560 1584 1624 1631 3173 3181 3188 3196 3730 3738 3744 3750 3803 3825", "B3LYP-D4_atoms_Å": "Mo 0.000 0.000 0.000; O 0.049 -0.741 -1.891; C -0.456 -1.985 -2.005; C -0.508 -2.711 -3.199; C -1.070 -3.997 -3.199; C -1.578 -4.554 -2.020; C -1.531 -3.831 -0.817; C -0.966 -2.556 -0.812; O -0.859 -1.774 0.294; H -0.111 -2.267 -4.116; H -1.111 -4.565 -4.132; H -2.014 -5.556 -2.030; H -1.924 -4.250 0.113; O -0.133 0.686 2.096; O -2.244 0.473 -0.190; O 1.838 -0.404 0.372; O 0.080 1.848 -0.621; H 0.415 0.208 2.742; H -1.024 0.735 2.483; H -2.832 -0.092 0.338; H -2.514 1.389 -0.014; H 2.366 -0.725 -0.379; H -0.133 2.535 0.032", "forms_compared_with_outer_waters": {"about": "Each is from its own search, and as DFT left it. Their free energies are by ωB97M-V and the learned potential's vibrations, and are unsure by about 10 kJ/mol. ", "forms": [{"form": "[Mo(C₆H₄O₂)(OH)₂(H₂O)₂]", "spin": "triplet", "shape": "octahedral", "donors": {"phenolic O of C₆H₄O₂": 2, "H₂O": 2, "OH": 2}, "free_energy_kJ_per_mol": 0}, {"form": "[MoO(C₆H₄O₂)(H₂O)₃]", "spin": "singlet", "shape": "octahedral", "donors": {"phenolic O of C₆H₄O₂": 2, "H₂O": 3, "O": 1}, "free_energy_kJ_per_mol": 8}]}, "its_clusters_with_outer_waters": [{"hydrogen_bonds_given_to_the_outer_waters": 6, "hydrogen_bonds_taken_from_them": 5, "ωB97M-V_charge_on_them_e": 0.11, "B3LYP-D4_bonds_to_the_centre_Å": {"phenolic O of C₆H₄O₂": [2.016, 2.069], "OH": [1.927, 1.955], "H₂O": [2.162, 2.205]}, "ωB97M-V_chemical_potential_less_that_with_no_outer_waters_kJ_per_mol": -27.8}], "the_first_cluster's_B3LYP-D4_atoms_Å": "Mo 0.000 0.000 0.000; O -0.068 -0.409 -2.027; C -0.718 -1.556 -2.330; C -0.872 -2.045 -3.629; C -1.574 -3.242 -3.835; C -2.120 -3.942 -2.752; C -1.972 -3.453 -1.445; C -1.269 -2.266 -1.235; O -1.071 -1.708 -0.014; H -0.443 -1.489 -4.466; H -1.694 -3.627 -4.850; H -2.666 -4.873 -2.921; H -2.392 -3.987 -0.589; O -0.138 0.266 2.141; O -2.045 0.802 -0.191; O 1.737 -0.769 0.322; O 0.558 1.844 -0.327; H 0.736 0.216 2.609; H -0.651 1.045 2.486; H -2.646 0.766 0.601; H -2.185 1.682 -0.623; H 2.335 -1.017 -0.430; H 0.148 2.581 0.180; O 2.168 0.168 -3.489; H 1.320 -0.077 -3.046; H 2.258 1.116 -3.251; O -3.056 -2.028 1.831; H -2.663 -2.418 2.626; H -2.311 -1.961 1.182; O -2.336 3.187 -1.421; H -1.781 3.625 -0.740; H -1.740 2.872 -2.149; O -6.000 1.304 0.725; H -5.676 1.840 -0.042; H -6.555 1.909 1.241; O -3.669 0.626 1.941; H -4.564 0.819 1.564; H -3.563 -0.356 2.005; O 1.775 2.751 -2.511; H 2.249 3.577 -2.340; H 1.377 2.465 -1.640; O -0.812 1.989 -3.357; H 0.060 2.427 -3.280; H -0.651 1.113 -2.939; O 3.446 -1.430 -1.712; H 3.103 -0.816 -2.413; H 4.342 -1.117 -1.513; O -5.033 2.663 -1.441; H -5.497 3.484 -1.663; H -4.077 2.904 -1.419; O -1.763 2.265 2.866; H -1.853 2.520 3.797; H -2.573 1.740 2.636; O -0.886 3.908 0.851; H -0.502 4.733 1.183; H -1.251 3.437 1.639; O 2.403 -0.242 2.876; H 2.385 -0.483 1.914; H 2.995 0.523 2.937"}], "run_times": ["a search by a learned potential (OrbMol-v2, with a cheap continuum), with single points by B3LYP-D4 in C-PCM water in PySCF, 4 runs (3 to 15 atoms): 18 to 249 s each on 8 vCPUs (AMD EPYC).", "relaxation of the likeliest forms by B3LYP-D4 in C-PCM water, in PySCF, 9 runs (15 to 26 atoms): 93 to 1,531 s each on 8 vCPUs (AMD EPYC, Intel Xeon).", "a search by a learned potential (OrbMol-v2, with a cheap continuum), with single points and forces by B3LYP-D4 in C-PCM water in PySCF, 5 runs (15 to 26 atoms): 194 to 1,377 s each on 8 vCPUs (AMD EPYC, Intel Xeon).", "relaxation of the likeliest forms by B3LYP-D4 in C-PCM water, in PySCF, 3 runs (3 to 14 atoms): 17 to 74 s each on 4 vCPUs (AMD EPYC, Intel Xeon).", "vibrations by B3LYP-D4 in C-PCM water, in PySCF, 5 runs (3 to 14 atoms): 5 to 352 s each on 4 vCPUs (AMD EPYC, Intel Xeon).", "def2-TZVPD single points in PySCF, in four functionals in SMD water, and in ωB97M-V also in C-PCM and a vacuum, 33 runs (3 to 23 atoms): 11 to 2,032 s each on 4 vCPUs (AMD EPYC, Intel Xeon).", "vibrations by B3LYP-D4 in C-PCM water, in PySCF, 10 runs (12 to 23 atoms): 169 to 1,336 s each on 16 vCPUs (AMD EPYC, Intel Xeon).", "a search of outer waters by a learned potential (OrbMol-v2, with a cheap continuum), 14 runs (48 to 59 atoms): 441 to 1,634 s each on 32 vCPUs (AMD EPYC, Intel Xeon).", "relaxation with outer waters by B3LYP-D4 in C-PCM water, in PySCF, 20 runs (48 to 59 atoms): 469 to 3,635 s each on 16 vCPUs (AMD EPYC, Intel Xeon).", "a search of outer waters by a learned potential (OrbMol-v2, with a cheap continuum), with a closed-shell stand-in for the centre, 10 runs (48 to 59 atoms): 566 to 2,270 s each on 32 vCPUs (AMD EPYC, Intel Xeon).", "def2-TZVPD single points in PySCF, in three functionals in SMD water, 10 runs (48 to 51 atoms): 753 to 1,572 s each on 16 vCPUs (AMD EPYC, Intel Xeon).", "vibrations with outer waters by B3LYP-D4 in C-PCM water, in PySCF, 25 runs (50 to 59 atoms): 1,084 to 4,068 s each on 32 vCPUs (AMD EPYC, Intel Xeon).", "relaxation of the likeliest forms by B3LYP-D4 in C-PCM water, in PySCF, 2 runs (26 atoms): 1,064 to 2,080 s each on 16 vCPUs (AMD EPYC, Intel Xeon).", "def2-TZVPD single points in PySCF, in four functionals in SMD water, and in ωB97M-V also in C-PCM and a vacuum, 4 runs (26 atoms): 716 to 1,170 s each on 8 vCPUs (AMD EPYC).", "relaxation with outer waters by B3LYP-D4 in C-PCM water, in PySCF, 4 runs (59 atoms): 1,330 to 4,868 s each on 32 vCPUs (AMD EPYC, Intel Xeon).", "def2-TZVPD single points in PySCF, in three functionals in SMD water, 4 runs (59 atoms): 1,314 to 1,838 s each on 32 vCPUs (AMD EPYC).", "a search by a learned potential (OrbMol-v2, with a cheap continuum), with single points and forces by B3LYP-D4 in C-PCM water in PySCF, 5 runs (15 to 29 atoms): 143 to 1,317 s each on 16 vCPUs (AMD EPYC, Intel Xeon).", "a search by a learned potential (OrbMol-v2, with a cheap continuum), with single points by B3LYP-D4 in C-PCM water in PySCF (14 atoms): 150 s on 16 vCPUs (AMD EPYC)."]}